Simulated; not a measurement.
{"formula": "MgNbPt6", "space_group": "P4/mmm", "property": "Bader charges", "method": {"name": "r²SCAN, with Bader's analysis of the density", "program": "our DFT code", "known_error": "In our tests on over 100 crystals, our DFT code's and VASP's mean charges of an element differed by 0.01 e in the median, and by about 0.3 e at most, in perchlorates, where our DFT code's match a calculation with all the electrons."}, "notes": ["Sites are numbered by element in the order of the structure's list, and are given only where an element's atoms differ by 0.05 e or more.", "A Bader charge is not an oxidation state: in a salt it's usually smaller, and in an alloy it also counts how the atoms share the space.", "Our own script averages the atoms' charges, and gives any maximum of the density on a bond between two like atoms of a non-metal or metalloid to those atoms.", "Electrons between the atoms, as in an electride, count as an atom's unless the density has a maximum there.", "The values leave out spin–orbit coupling."], "values": {"mean_charges_e": {"Mg": 1.65, "Nb": 1.76, "Pt": -0.57}, "charges_of_unlike_sites_e": {"Pt1": -0.62, "Pt2": -0.52, "Pt3": -0.57}, "mean_basin_volumes_Å3": {"Mg": 5.1, "Nb": 11.3, "Pt": 17.8}}, "structure": {"cell": {"a": 3.961, "c": 7.853}, "sites": [["Mg", "1a", 0, 0, 0], ["Nb", "1b", 0, 0, 0.5], ["Pt", "1c", 0.5, 0.5, 0], ["Pt", "1d", 0.5, 0.5, 0.5], ["Pt", "4i", 0, 0.5, 0.2543]], "relaxed_in": "r²SCAN", "starting_structure": "a calculated one from the Alexandria database"}, "ground_state": {"method": "r²SCAN", "program": "our DFT code", "energy_above_hull_meV_per_atom": 0, "magnetic_order": "none"}, "run_times": {"this_property": ["Our DFT code, r²SCAN single point with Bader charges (8 atoms, 810 k-points): 25 s on 4 vCPUs (AMD EPYC)."]}}